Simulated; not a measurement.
{"formula": "PdPtZn6", "space_group": "P4/mmm", "property": "plasma frequency and Fermi velocity", "method": {"name": "r²SCAN", "program": "The DFT code and BoltzTraP2 26.3.1", "known_error": "In our tests on 28 metals, its plasma frequencies missed the measured ones by 13% in the median and were mostly too high, most of all in the magnets Fe and FeSn, at 1.7 and 2.6 times the measured."}, "notes": ["BoltzTraP2 interpolated the bands from 440 irreducible k-points. The sums over the Fermi surface are at 300 K, without spin–orbit coupling. The plasma frequency is Drude's, unscreened. All electrons are taken to have one mean free path λ, which isn't calculated. Correlations that make electrons heavier are left out."], "structure": {"cell": {"a": 3.834, "c": 7.579}, "sites": [["Pd", "1a", 0, 0, 0], ["Pt", "1b", 0, 0, 0.5], ["Zn", "1c", 0.5, 0.5, 0], ["Zn", "1d", 0.5, 0.5, 0.5], ["Zn", "4i", 0, 0.5, 0.2501]], "relaxed_in": "r²SCAN", "starting_structure": "a calculated one from the Alexandria database"}, "values": {"plasma_frequency_eV": 8.1, "rms_fermi_velocity_1e5_m_per_s": 11.5, "resistivity_times_mean_free_path_1e-16_ohm_m2": 8.88, "lowest_plasma_frequency_eV": 8.07, "highest_plasma_frequency_eV": 8.16, "resistivity_times_mean_free_path_along_best_axis_1e-16_ohm_m2": 8.76, "resistivity_times_mean_free_path_along_worst_axis_1e-16_ohm_m2": 9.12}, "ground_state": {"method": "r²SCAN", "program": "dft", "energy_above_hull_meV_per_atom": 32, "magnetic_order": "none"}, "notes_on_the_results": {"notes": ["The plasma frequency is 8.07 eV in the ab plane and 8.16 along c, with a root mean square of 8.10. On their own k-mesh, these sums have 0.27 states per eV and atom at the Fermi level.", "The resistivity times λ is 8.76 × 10⁻¹⁶ Ω m² in the ab plane and 9.12 along c, with a harmonic mean of 8.88."]}, "run_times": {"this_property": ["r²SCAN single point with band energies, 2 runs (8 atoms, 384 k-points): 11 s (bands at 75 k-points) and 16 s (bands at 175 k-points) on 4 vCPUs (AMD EPYC).", "r²SCAN single point with band energies, 3 runs (8 atoms, 384 k-points): from 11 s to 13 s (both of those: bands at 320 k-points) on 16 vCPUs (AMD EPYC), summing to 37 s.", "BoltzTraP2, band interpolation and Boltzmann transport, 3 runs (8 atoms, 4 bands): from 10 s (75 irreducible k-points) to 12 s (440 irreducible k-points) on 4 vCPUs (Intel Xeon), summing to 33 s.", "Together these used 14 vCPU-minutes."]}}